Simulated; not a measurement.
{"formula": "HfV3C2As2", "space_group": "P3m1", "property": "relaxed structure and formation energy", "method": {"name": "r²SCAN", "program": "dft", "known_error": "On compounds other than oxides and halides in our tests, it missed measured formation enthalpies by 0.06 eV per atom and volumes by 1.6% on average. Its competing phases and elements may have used any of our builds. Put on one zero, their energies agreed within 0.13 meV per atom in nine of ten, but about one magnetic run in fifty ended in another state."}, "notes": ["A learned potential took the relaxation's first steps, and DFT finished it. No distortion of lower symmetry was looked for, except any that an order of spins or orbitals brings, so the crystal may be unstable against one.", "The values with spin–orbit coupling rest on a further run, with no atom moved. All the others leave it out.", "The hull is built from a list of measured and predicted phases of these elements, in the same method. Most of those were relaxed by a learned potential and then loosely by DFT, which in a few left the potential's cell as it was.", "In our tests the cohesive energies of 22 transition metals missed by 0.4 eV per atom on average, and a compound carries its elements' errors in proportion.", "The states at the Fermi level are averaged over about 0.1 eV.", "A label such as V1 counts that element's sites, in the structure's order.", "Our list of phases has no other structure of this formula, so none was compared."], "values": {"formation_energy_eV_per_atom": -0.708, "energy_above_hull_meV_per_atom": 53, "cohesive_energy_eV_per_atom": 5.88, "band_gap_eV": 0.0, "states_at_fermi_level_per_eV_per_atom": 0.31, "unenhanced_sommerfeld_coefficient_mJ_per_K2_per_mol_of_atoms": 0.72, "density_g_per_cm3": 8.24, "volume_Å3_per_atom": 12.72, "magnetic_order": "none", "formation_energy_with_spin_orbit_eV_per_atom": -0.709, "band_gap_with_spin_orbit_eV": 0.0, "states_at_fermi_level_with_spin_orbit_per_eV_per_atom": 0.31, "dimensions_of_bonding": 3, "is_polar": true, "nearest_neighbours_Å": {"V–C": 2.1, "Hf–C": 2.24, "V–As": 2.51}, "neighbours": {"Hf": "3 C at 2.24 Å, 3 As at 2.75 Å, 3 V at 2.93 Å and 6 Hf at 3.19 Å [HfC₃As₃ octahedron, angles 71 to 98°]", "V1 and V2": "3 C at 2.10 to 2.11 Å, 3 As at 2.51 to 2.54 Å and 9 V (3 at 2.74 and 6 at 3.19 Å) [VC₃As₃ octahedron, angles 78 to 99°]", "V3": "3 C at 2.10 Å, 3 As at 2.53 Å, 3 Hf at 2.93 Å and 6 V at 3.19 Å [VC₃As₃ octahedron, angles 78 to 99°]", "C1": "6 V (3 at 2.10 and 3 at 2.11 Å)", "C2": "3 V at 2.10 Å and 3 Hf at 2.24 Å", "As1": "6 V (3 at 2.53 and 3 at 2.54 Å)", "As2": "3 V at 2.51 Å and 3 Hf at 2.75 Å"}, "lowest_mixture_of_other_formulas": [{"formula": "V6C5", "space_group": "P3_112", "share_of_atoms": 0.55, "formation_energy_eV_per_atom": -0.662, "structure_is_from": "the Materials Project"}, {"formula": "HfAs2", "space_group": "Pnma", "share_of_atoms": 0.15, "formation_energy_eV_per_atom": -0.842, "structure_is_from": "the Materials Project"}, {"formula": "HfAs", "space_group": "P6_3/mmc", "share_of_atoms": 0.15, "formation_energy_eV_per_atom": -1.151, "structure_is_from": "the Materials Project"}, {"formula": "VAs", "space_group": "Cmcm", "share_of_atoms": 0.15, "formation_energy_eV_per_atom": -0.658, "structure_is_from": "the Materials Project"}], "energy_above_that_mixture_meV_per_atom": 53}, "structure": {"cell": {"a": 3.192, "c": 11.534}, "sites": [["Hf", "1a", 0, 0, 0], ["V", "1a", 0, 0, 0.3246], ["V", "1b", "1/3", "2/3", 0.5001], ["V", "1b", "1/3", "2/3", 0.8021], ["C", "1c", "2/3", "1/3", 0.4132], ["C", "1c", "2/3", "1/3", 0.8901], ["As", "1a", 0, 0, 0.6517], ["As", "1b", "1/3", "2/3", 0.177]], "relaxed_in": "r²SCAN", "before_relaxation": {"source": "a calculated one from the Open Quantum Materials Database", "space_group": "P3m1", "cell": {"a": 3.191, "c": 11.638}, "sites": [["Hf", "1a", 0, 0, 0], ["V", "1a", 0, 0, 0.3266], ["V", "1b", "1/3", "2/3", 0.5007], ["V", "1b", "1/3", "2/3", 0.8036], ["C", "1c", "2/3", "1/3", 0.4144], ["C", "1c", "2/3", "1/3", 0.8904], ["As", "1a", 0, 0, 0.6527], ["As", "1b", "1/3", "2/3", 0.1783]]}}, "notes_on_the_results": {"notes": ["Through its 3 C and 3 As, Hf shares a face with 1 V, edges with 6 Hf and 3 V, and corners with 9 V. Through its 3 C and 3 As, V1 shares a face with 1 Hf, edges with 9 V, and corners with 6 Hf and 3 V (V–C–V 180°). Through its 3 C and 3 As, V2 shares a face with 1 V, edges with 9 V, and corners with 9 V (V–C/As–V 137 to 180°). Through its 3 C and 3 As, V3 shares a face with 1 V, edges with 3 Hf and 6 V, and corners with 3 Hf and 6 V (V–As–V 137°).", "The formation energy is relative to hcp Hf, bcc V, graphite and black As (not its usual form).", "No lower state came from starting with parallel or opposed spins."]}, "run_times": {"relaxation_and_ground_state": ["The learned potential PET-OMat, first guess at the structure, which DFT may not use (8 atoms): 9 s on 4 vCPUs (AMD EPYC).", "r²SCAN single point, 9 runs (8 atoms): from 9 s (363 k-points, light settings) to 27 s (1,215 k-points) on 4 vCPUs (AMD EPYC), summing to 2.4 min.", "r²SCAN single point, 3 runs (16 atoms, spin-polarised, light settings): from 12 s (225 k-points) to 45 s (288 k-points) on 16 vCPUs, summing to 89 s.", "r²SCAN relaxation (8 atoms, 450 k-points, 5 steps): 10 s on 16 vCPUs (AMD EPYC).", "r²SCAN single point with band energies (8 atoms, 576 k-points, bands at 230 k-points): 12 s on 16 vCPUs (AMD EPYC).", "r²SCAN single point with density of states (8 atoms, 225 k-points, 1,800-point k-mesh for the density of states): 21 s on 4 vCPUs (AMD EPYC).", "r²SCAN+SOC single point with density of states (8 atoms, 225 k-points, 1,800-point k-mesh for the density of states): 22 s on 16 vCPUs (AMD EPYC).", "Together these used 47 vCPU-minutes."]}}